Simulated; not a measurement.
{"formula": "In3Ta3O6(BO3)2", "space_group": "P-62m", "property": "large polarons", "method": {"name": "r²SCAN, by Fröhlich's model and Feynman's solution of it, from the band masses, the Born charges and the vibrations at Γ", "program": "dft", "known_error": "In our tests on six simple semiconductors and halides, the electrons' coupling lay within 20% of the value that follows from measurements in five (listed by Devreese, arXiv:cond-mat/0004497) and was half of it in CuCl (whose measured phonon we took from memory), and holes, edges of d or f bands and compounds of Pb, Bi or Po weren't tested."}, "notes": ["The values leave out spin–orbit coupling.", "The remaining notes are on the crystal's structure and ground state.", "The gap in r²SCAN is typically 20 to 30% too narrow, by our tests."], "caution": "Some of these results are doubtful; see the notes after them.", "values": {"electron_frohlich_coupling": null, "electron_polaron_binding_meV": null, "electron_polaron_mass_m_e": null, "hole_frohlich_coupling": null, "hole_polaron_binding_meV": null, "hole_polaron_mass_m_e": null, "mean_longitudinal_polar_phonon_meV": null}, "structure": {"cell": {"a": 8.85, "c": 3.94}, "sites": [["In", "3f", 0.393, 0, 0], ["Ta", "3g", 0.7522, 0, 0.5], ["B", "2d", "1/3", "2/3", 0.5], ["O", "3f", 0.7414, 0, 0], ["O", "3g", 0.1772, 0, 0.5], ["O", "6k", 0.1917, 0.6909, 0.5]], "relaxed_in": "r²SCAN", "starting_structure": "a calculated one from the Open Quantum Materials Database"}, "ground_state": {"method": "r²SCAN", "program": "dft", "energy_above_hull_meV_per_atom": 117, "magnetic_order": "none"}, "notes_on_the_results": {"notes": ["A vibration at Γ is imaginary, at 70i cm⁻¹, so the crystal would distort. That vibration's kinetic energy is 72% O and 12% In. The model can't be solved with that vibration. ε∞, which doesn't depend on the vibrations, is 5.37."]}, "run_times": {"this_property": ["r²SCAN DFPT Γ-point phonons, permittivity and Born charges with their ground state (20 atoms, 63 k-points, further k-points of its own for the field's response): 1.9 min on 16 vCPUs (Intel Xeon).", "r²SCAN single point with band energies, 2 runs (20 atoms, 54 k-points, bands at 42 k-points): 15 to 23 s each on 16 vCPUs (Intel Xeon).", "r²SCAN single point with band energies (20 atoms, 54 k-points, bands at 5 k-points): 18 s on 4 vCPUs (Intel Xeon).", "Together these used 42 vCPU-minutes."]}}